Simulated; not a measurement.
{"conductor": "RuAl (CsCl type)", "boundary": "Σ5 (210)[001] symmetric tilt boundary", "disorientation_deg": 36.9, "guest": "C as an interstitial", "series": ["The resistance that guests add to the Σ5 (210)[001] symmetric tilt boundary of RuAl (CsCl type)", "The resistance that C adds to conductors' grain boundaries"], "method": "Landauer transmission at zero bias between two semi-infinite perfect crystals, from plane-wave PAW DFT in our DFT code, in r²SCAN, PBEsol and LAK (the meta-GGA of Lebeda, Aschebrock and Kümmel), all on one structure. The junction's potential comes from a slab of 159 atoms, with about 15 Å or more of each crystal, k-points that span 38 Å or more, a Gaussian smearing of 0.1 eV and no search for lower electronic states. Each crystal's potential comes from a bulk run of its own. The plane waves fade out smoothly around 450 eV in r²SCAN, 390 eV in PBEsol and 570 eV in LAK. The conductance per area, G, is averaged over the electrons' energies at 300 K, with the atoms at rest, and is summed over 465 inequivalent k-points in r²SCAN, which the program refined. With G₁ and G₂ the perfect crystals' ballistic conductances, the specific resistance is 1/G − (1/G₁ + 1/G₂)/2, a formula that takes the arriving electrons' directions to be randomised. 1 fΩ m² is 10⁻¹⁵ Ω m². Those sizes and methods are of the cell with 2.51 guests per nm². The clean boundary has the same cutoffs, in its own repeat.", "structure_found_by": "The clean boundary is flat, ordered and at 0 K. 1,671 trials on interatomic potentials, ranked by the learned potential PET-MAD, proposed its forms, at the crystal's own composition. r²SCAN relaxed the best in a periodic bicrystal, whose boundaries are about 12 Å apart, and this is the lowest that ended soundly, or the simplest that ties with it. It was then set between two perfect crystals at r²SCAN's lattice, which were held at the offset of that bicrystal's grains, and r²SCAN relaxed the 24 Å between them again, in a slab with about 7 Å or more of each. At 0.84 guests per nm², a learned potential proposed the guest's sites, r²SCAN relaxed 7 of them, and the lowest sound one was taken. Each denser cell starts from that site in a smaller repeat, with no new search, so it needn't be the lowest form at its coverage, and whether it would form wasn't calculated. Every cell was relaxed as a bicrystal with guests at one of its two boundaries, whose grains could part and slide, and then between perfect crystals as the clean one was. The guests are an ordered array, and not a random one. The dilute guest had no moment over 0.1 μB, so no cell has spin.", "tests": "On 15 ordered grain boundaries in 11 conductors, 25 Å of each crystal in the slab changed the resistance by at most 0.5%. Relaxing a region about 10 Å thicker around each of those boundaries changed its resistance by at most 2%. As a second code, SIESTA with TBtrans repeated 200 of our smaller ordered boundaries in PBEsol, on the same structures and by the same formula. Of those, 95 had a guest, and 183 were drawn at random. It gave no result on 2 more. Our DFT code's whole resistance differed from SIESTA's by a median 1.3%, and by at most 20%. In seven null tests, in which the guest was the host's own atom in a shaken supercell, the resistance came within 1.5% of the clean boundary's, and our margin for a real change is twice that. Without the refined run, what the guests add in the main method moved by a median 0.2% of the clean boundary's resistance, and by at most 3%, in 51 cells of 19 cases. A null test at copper's coherent twin was then 3.6% off, so without that run the margin is 7% at a boundary that reflects under a tenth.", "lab_check": "We found no usable measurement of what a known amount of an impurity adds to a boundary's resistance. On elemental metals' clean boundaries this method missed its lab check, as in earlier studies, since real polycrystals resisted up to several times as much.", "the_dilute_site": {"about": "In r²SCAN, PBEsol and RPBE, on r²SCAN's structures, scaled to each method's lattice, at a fixed length and at 0 K. A negative energy favours the boundary over the guest's lowest such site in the bulk. In 20 tests, twice the area moved such an energy by about 0.04 eV on average (3 to 6% of the mean size), and by 0.2 eV at most. The lab check above isn't of these energies.", "sort": "an added atom", "distance_from_the_boundary's_plane_A": 0.99, "segregation_energy_eV": {"r²SCAN": -0.61, "PBEsol": -0.67, "RPBE": -0.63}}, "by_coverage": [{"guests_per_nm2": 0.84, "guests'_spacing_along_their_rows_and_between_those_A": [8.9, 13.3], "doubts": ["Some of these results are doubtful; see the notes after them."], "results": {"r²SCAN": {"specific_resistance_fOhm_m2": 1.98, "conductance_per_fOhm_m2": 0.3669, "perfect_crystal's_ballistic_conductance_per_fOhm_m2": 1.34, "percent_of_channels_reflected": 72.5, "program's_estimate_of_the_k_sum's_error_in_the_conductance_percent": 0.7}, "PBEsol": {"specific_resistance_fOhm_m2": 1.84, "conductance_per_fOhm_m2": 0.3869, "perfect_crystal's_ballistic_conductance_per_fOhm_m2": 1.34, "percent_of_channels_reflected": 71.1, "program's_estimate_of_the_k_sum's_error_in_the_conductance_percent": 0.8}, "LAK": {"specific_resistance_fOhm_m2": 2.15, "conductance_per_fOhm_m2": 0.3443, "perfect_crystal's_ballistic_conductance_per_fOhm_m2": 1.33, "percent_of_channels_reflected": 74.1, "program's_estimate_of_the_k_sum's_error_in_the_conductance_percent": 0.8}}, "clean_boundary's_specific_resistance_fOhm_m2": {"r²SCAN": 1.81, "PBEsol": 1.7, "LAK": 1.95}, "added_resistance_fOhm_m2": {"r²SCAN": 0.17, "PBEsol": 0.14, "LAK": 0.2}, "added_as_percent_of_the_clean": {"r²SCAN": 9, "PBEsol": 8, "LAK": 10}, "agreement": "All 3 methods with a value have it raise the resistance, by 8% to 10%.", "in_r²SCAN": {"guest's_neighbours_within_1.25_times_its_shortest_bonds_A": {"Ru": [1.9, 1.92, 2.05, 2.05], "Al": [2.3, 2.3]}, "widening_over_the_clean_boundary_A": 0.05, "grains'_slide_from_the_start_A": 0.05, "largest_change_in_a_distance_under_3.5_A_from_the_start_A": 0.05, "guest's_Bader_charge_e": "left out, as the program doubted its basins"}, "notes_on_the_results": {"doubts": ["In r²SCAN and PBEsol and LAK this cell or the clean one lacks the second, refined self-consistent run, so their difference is less sure.", "In the transmission's longer slab r²SCAN leaves a force of 0.16 eV/Å on a relaxed atom."]}}, {"guests_per_nm2": 2.51, "guests'_spacing_along_their_rows_and_between_those_A": [3.0, 13.4], "doubts": ["Some of these results are doubtful; see the notes after them."], "results": {"r²SCAN": {"specific_resistance_fOhm_m2": 1.95, "conductance_per_fOhm_m2": 0.3705, "perfect_crystal's_ballistic_conductance_per_fOhm_m2": 1.34, "percent_of_channels_reflected": 72.3, "program's_estimate_of_the_k_sum's_error_in_the_conductance_percent": 0.8}, "PBEsol": {"specific_resistance_fOhm_m2": 1.8, "conductance_per_fOhm_m2": 0.3926, "perfect_crystal's_ballistic_conductance_per_fOhm_m2": 1.34, "percent_of_channels_reflected": 70.7, "program's_estimate_of_the_k_sum's_error_in_the_conductance_percent": 0.8}, "LAK": {"specific_resistance_fOhm_m2": 2.15, "conductance_per_fOhm_m2": 0.3447, "perfect_crystal's_ballistic_conductance_per_fOhm_m2": 1.33, "percent_of_channels_reflected": 74.1, "program's_estimate_of_the_k_sum's_error_in_the_conductance_percent": 0.8}}, "clean_boundary's_specific_resistance_fOhm_m2": {"r²SCAN": 1.81, "PBEsol": 1.7, "LAK": 1.95}, "added_resistance_fOhm_m2": {"r²SCAN": 0.14, "PBEsol": 0.1, "LAK": 0.2}, "added_as_percent_of_the_clean": {"r²SCAN": 8, "PBEsol": 6, "LAK": 10}, "agreement": "All 3 methods with a value have it raise the resistance, by 6% to 10%.", "in_r²SCAN": {"guest's_neighbours_within_1.25_times_its_shortest_bonds_A": {"Ru": [1.92, 1.93, 2.06, 2.06], "Al": [2.37, 2.37]}, "widening_over_the_clean_boundary_A": 0.17, "grains'_slide_from_the_start_A": 0.22, "largest_change_in_a_distance_under_3.5_A_from_the_start_A": 0.26, "guest's_Bader_charge_e": "left out, as the program doubted its basins"}, "notes_on_the_results": {"doubts": ["In r²SCAN and PBEsol and LAK this cell or the clean one lacks the second, refined self-consistent run, so their difference is less sure.", "In the transmission's longer slab r²SCAN leaves a force of 0.16 eV/Å on a relaxed atom."]}}], "the_boundary": {"about": "In r²SCAN, for the clean boundary in the periodic bicrystal. A bond joins unlike atoms within 3.23 Å. An atom is disturbed if its neighbours lie, as a root mean square, over a tenth of the shortest bond from their places in either grain.", "lattice_constants_A": [2.983, 2.983, 2.983], "energy_J_m2": 1.198, "excess_volume_A3_per_A2": 0.22, "repeat's_area_A2": 39.8, "the_boundary's_plane_is": "no mirror or glide plane", "disturbed_atoms_per_nm2": 40.2, "net_bonds_missing_per_nm2": 15.1, "shortest_distances_A": {"bicrystal": {"Al–Al": 2.62, "Al–Ru": 2.42, "Ru–Ru": 2.56}, "bulk": {"Al–Al": 2.98, "Al–Ru": 2.58, "Ru–Ru": 2.98}}}, "structure_at_2.51_guests_per_nm2": {"guest's_place_among_the_atoms_between_counted_from_0": 33, "repeat_in_the_plane_A": [[2.983, 0.0, 0.0], [0.0, 13.3405, 0.0]], "lower_crystal": {"fills_the_heights_below_A": -0.251, "vectors_A": [[2.983, 0.0, 0.0], [0.0, 6.6703, 0.0], [0.0, -2.6681, 1.3341]], "atoms_A": [["Ru", 0.001, 6.48, 6.085], ["Al", 1.492, 5.813, 8.087]]}, "atoms_between_A": [["Al", 1.492, 8.482, 0.076], ["Al", 1.492, 1.81, 0.081], ["Ru", 0.001, 3.809, 0.746], ["Ru", 0.001, 10.481, 0.749], ["Al", 1.492, 5.815, 1.414], ["Al", 1.492, 12.478, 1.422], ["Ru", 0.001, 1.139, 2.083], ["Ru", 0.001, 7.821, 2.074], ["Al", 1.492, 3.147, 2.743], ["Al", 1.492, 9.821, 2.754], ["Ru", 0.001, 11.818, 3.434], ["Ru", 0.001, 5.15, 3.412], ["Al", 1.492, 0.477, 4.095], ["Al", 1.492, 7.169, 4.062], ["Ru", 0.001, 9.168, 4.764], ["Ru", 0.001, 2.483, 4.737], ["Al", 1.492, 11.152, 5.466], ["Al", 1.492, 4.473, 5.42], ["Ru", 0.001, 6.504, 6.047], ["Ru", 0.001, 13.157, 6.099], ["Al", 1.492, 1.826, 6.733], ["Al", 1.493, 8.498, 6.752], ["Ru", 0.001, 3.805, 7.428], ["Ru", 0.001, 10.464, 7.49], ["Al", 1.492, 5.819, 7.978], ["Al", 1.492, 12.498, 8.086], ["Ru", 0.001, 1.178, 8.747], ["Ru", 0.001, 7.796, 8.838], ["Al", 1.492, 3.114, 9.476], ["Al", 1.492, 9.867, 9.512], ["Ru", 0.001, 5.182, 9.956], ["Ru", 0.001, 11.883, 10.133], ["Al", 1.492, 0.599, 10.641], ["C", 0.001, 8.423, 10.661], ["Ru", 1.493, 7.085, 11.147], ["Ru", 0.001, 2.495, 11.697], ["Al", 1.492, 4.569, 11.879], ["Al", 1.492, 11.47, 12.002], ["Ru", 0.001, 9.488, 12.264], ["Al", 1.492, 1.078, 13.265], ["Al", 1.492, 7.743, 13.468], ["Ru", 0.001, 5.665, 13.635], ["Ru", 0.001, 12.362, 13.737], ["Al", 1.492, 10.369, 14.495], ["Al", 1.492, 3.725, 14.5], ["Ru", 0.001, 1.754, 15.103], ["Ru", 0.001, 8.415, 15.243], ["Al", 1.492, 6.354, 15.8], ["Al", 1.492, 13.079, 15.784], ["Ru", 0.001, 4.414, 16.449], ["Ru", 0.001, 11.099, 16.461], ["Al", 1.492, 9.125, 17.212], ["Al", 1.492, 2.428, 17.131], ["Ru", 0.001, 7.093, 17.807], ["Ru", 0.001, 0.433, 17.786], ["Al", 1.492, 5.091, 18.458], ["Al", 1.492, 11.775, 18.456], ["Ru", 0.001, 9.782, 19.172], ["Ru", 0.001, 3.099, 19.133], ["Al", 1.492, 7.76, 19.808], ["Al", 1.492, 1.09, 19.792], ["Ru", 0.001, 12.433, 20.469], ["Ru", 0.001, 5.755, 20.474], ["Al", 1.492, 10.436, 21.167], ["Al", 1.492, 3.755, 21.145], ["Ru", 0.001, 1.751, 21.804], ["Ru", 0.001, 8.421, 21.811], ["Al", 1.492, 13.089, 22.471], ["Al", 1.492, 6.416, 22.475], ["Ru", 0.001, 4.414, 23.155], ["Ru", 0.001, 11.089, 23.161]], "upper_crystal": {"fills_the_heights_above_A": 23.476, "vectors_A": [[-2.983, 0.0, 0.0], [0.0, -6.6703, 0.0], [0.0, 2.6681, 1.3341]], "atoms_A": [["Ru", 0.001, 7.091, 17.806], ["Al", -1.491, 7.758, 19.807]]}}, "run_times": ["r²SCAN relaxation between two leads, in our DFT code (110 atoms): 31 s on one H200.", "r²SCAN relaxation of a bicrystal and its third vector, in our DFT code, 2 runs (204 to 205 atoms): 55 to 265 s each on 32 vCPUs (AMD EPYC, AMD EPYC 9755).", "r²SCAN relaxation between two leads, in our DFT code, 2 runs (111 to 331 atoms): 328 to 1,103 s each on 32 vCPUs (AMD EPYC 9755, Intel Xeon).", "r²SCAN transmission in our DFT code (475 atoms): 757 s on one H100.", "PBEsol transmission in our DFT code (475 atoms): 496 s on one H100.", "LAK transmission in our DFT code (475 atoms): 1,670 s on one H100.", "r²SCAN transmission in our DFT code, 2 runs (158 to 159 atoms): 1,518 to 2,581 s each on 32 vCPUs (Intel Xeon).", "PBEsol transmission in our DFT code, 2 runs (158 to 159 atoms): 788 to 1,631 s each on 32 vCPUs (AMD EPYC, Intel Xeon).", "LAK transmission in our DFT code, 2 runs (158 to 159 atoms): 971 to 4,442 s each on 32 vCPUs (AMD EPYC, Intel Xeon).", "r²SCAN relaxation of a bicrystal and its third vector, in our DFT code, 2 runs (68 to 69 atoms): 99 to 201 s each on 16 vCPUs (AMD EPYC 9755, Intel Xeon Platinum 8488C)."]}